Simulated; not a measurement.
{"formula": "ScZrGe", "space_group": "P-62m", "property": "altermagnetism and spin splitting", "method": {"name": "r²SCAN", "program": "dft", "known_error": "Its classing of a given order agreed with a second analysis for all 137 antiferromagnets in our tests, so it is as sure as the calculated order and structure."}, "notes": ["The remaining notes are on the crystal's structure and ground state.", "r²SCAN can give a metal moments that are too large, or that the real one lacks, and can choose the wrong order."], "structure": {"cell": {"a": 7.398, "c": 3.829}, "sites": [["Sc", "3f", 0.2591, 0, 0], ["Zr", "3g", 0.5945, 0, 0.5], ["Ge", "1b", 0, 0, 0.5], ["Ge", "2c", "1/3", "2/3", 0]], "relaxed_in": "r²SCAN", "starting_structure": "a calculated one from the Alexandria database"}, "values": {"is_altermagnet": false, "largest_spin_moment_within_a_sphere_μB": 0.44}, "ground_state": {"method": "r²SCAN", "program": "dft", "energy_above_hull_meV_per_atom": 51, "magnetic_order": "antiferromagnetic"}, "notes_on_the_results": {"notes": ["In the calculated order, spins are opposed in all of the Zr–Zr pairs at 3.83 Å and in 2/3 at 3.89 Å. The real crystal's pattern can be another.", "It isn't an altermagnet, since a translation takes one spin's atoms to the other's, which makes the two spins' bands the same at every k-point. None of the orders that were searched is one."]}}